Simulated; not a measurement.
{"formula": "BaTiO3", "space_group": "P4mm", "property": "thermal expansion", "method": {"name": "harmonic phonons by finite displacements in r²SCAN", "program": "Our DFT code for the forces and phonopy 4.13 for the interpolation, with our own scripts for the force constants and sums", "known_error": "In our tests of r²SCAN, 11 of 136 crystals with a measured structure had an imaginary mode, and in 7 crystals whose lowest mode was at 20i to 73i cm⁻¹, VASP's lay within 9 cm⁻¹ of it."}, "notes": ["The remaining notes are on the crystal's structure and ground state.", "The gap in r²SCAN is typically 20 to 30% too narrow, by our tests."], "caution": "Some of these results are doubtful; see the notes after them.", "values": {"mean_linear_expansion_at_300_K_1e-6_per_K": null}, "structure": {"cell": {"a": 3.972, "c": 4.113}, "sites": [["Ba", "1a", 0, 0, 0], ["Ti", "1b", 0.5, 0.5, 0.4819], ["O", "1b", 0.5, 0.5, 0.0391], ["O", "2c", 0.5, 0, 0.5221]], "relaxed_in": "r²SCAN", "starting_structure": "a measured one from the Crystallography Open Database"}, "ground_state": {"method": "r²SCAN", "program": "our DFT code", "energy_above_hull_meV_per_atom": 0, "magnetic_order": "none"}, "notes_on_the_results": {"notes": ["No expansion was calculated, since the quasi-harmonic approximation needs every phonon to be real.", "There are imaginary modes at 5 of the 10 wavevectors that were calculated. The lowest calculated mode is 129i cm⁻¹ at Γ. It has 54% of its kinetic energy on O and 46% on Ti, and moves the atoms mostly perpendicular to c. O moves furthest. So the crystal would distort at 0 K, unless zero-point motion prevents it. Heat can make such a structure stable, which harmonic phonons can't show."]}, "run_times": {"this_property": ["Our DFT code, r²SCAN single point, 9 runs (5 atoms, 8×8×8 k-mesh): 4 to 31 s each on 4 vCPUs (AMD EPYC), summing to 2.2 min.", "Our DFT code, r²SCAN single point, 48 runs: from 7 s (10 atoms, 256 k-points) to 27 s (20 atoms, 128 k-points) on 16 vCPUs, summing to 13 min.", "Our DFT code, r²SCAN DFPT permittivity and Born charges with their ground state (5 atoms, 250 k-points, 360-point k-mesh for the field's response in a reduced basis): 79 s on 4 vCPUs (AMD EPYC).", "phonopy, phonon spectrum and thermal properties from given force constants (5 atoms): 1 s on 4 vCPUs (AMD EPYC).", "phonopy, phonon density of states from given force constants (5 atoms): 2 s on 4 vCPUs (AMD EPYC).", "Together these used 3.6 vCPU-hours."]}}